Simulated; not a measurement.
{"formula": "Ir3Sn4", "space_group": "R-3m", "property": "optical response and colour of a metal", "method": {"name": "r²SCAN", "program": "dft", "known_error": "In our tests on 21 metals, its reflectance near 633 nm missed the measured one by 4 percentage points in the median, but by 19 to 28 in copper, TiN and AuAl₂, and in an earlier test by 38 in VN."}, "notes": ["The spectrum is that of independent particles, without local fields or spin–orbit coupling. The free electrons' damping isn't calculated, but taken as 0.1 eV. The transitions between bands are smeared by 0.1 eV, and their lifetimes, which would smooth peaks and dips, are left out.", "A reflectance is a flat surface's at normal incidence, and the colour is that of its mirror reflection in daylight. They and ε are means over polarisations. The film is free-standing and has that mean ε, and the sunlight is AM1.5G. The sphere is far smaller than the wavelength, and a value for a range is a mean over photon energy. The dip is the lowest clear local minimum from 390 to 750 nm, and its place is only rough.", "The lowest plasmon is taken as the first energy at which ε₁ rises through zero with an ε₂ under 2, or under 5 if that zero is sharp. The strongest peak of energy loss can lie far higher. Over 8 eV ε₁ often grazes zero, so the plasmon can be many eV wide, and another zero could have counted. Its energy hasn't been tested against measurement."], "structure": {"cell": {"a": 4.168, "c": 28.382}, "sites": [["Ir", "3a", 0, 0, 0], ["Ir", "6c", 0, 0, 0.097], ["Sn", "6c", 0, 0, 0.1985], ["Sn", "6c", 0, 0, 0.3788]], "relaxed_in": "r²SCAN", "starting_structure": "a calculated one from the Alexandria database"}, "values": {"unscreened_plasma_energy_of_free_electrons_eV": 5.24, "least_unscreened_plasma_energy_over_polarisations_eV": 2.83, "polarisation_of_plasmon_and_onset": "across c", "lowest_plasmon_eV": 16.5, "interband_onset_eV": null, "reflectance_percent": {"450 nm": 42, "550 nm": 47, "633 nm": 49, "650 nm": 49}, "permittivity_at_633_nm": {"ε1": -1.3, "ε2": 14}, "dip_in_reflectance": {"wavelength_nm": 440, "reflectance_percent": 42}, "interband_ε2": {"0.5 eV": 33, "0.75 eV": 24, "1 eV": 34, "1.25 eV": 28, "1.5 eV": 19, "2 eV": 14, "3 eV": 13, "5 eV": 11}, "plasmonic_quality_−ε1/ε2_at_633_nm": 0.09, "colour_CIELAB": {"L*": 74, "a*": 1, "b*": 5, "C*": 5}, "sunlight_absorbed_by_an_opaque_piece_percent": 43, "daylight_through_a_10_nm_film_percent": 34, "width_of_hyperbolic_range_eV": 0.0, "absorption_of_a_small_sphere_in_water_um2_per_um3": {"400 to 700 nm": 16, "700 to 1350 nm": 6.1}, "mean_interband_ε2_from_800_to_2500_nm": 28}, "ground_state": {"method": "r²SCAN", "program": "dft", "energy_above_hull_meV_per_atom": 30, "magnetic_order": "none"}, "notes_on_the_results": {"notes": ["The free electrons' plasma energy is 5.24 eV (6.1 across c and 2.8 along c). The plasmon is given for light polarised across c, where the crystal conducts best. That polarisation's ε₁ first rises through zero at 2.76 eV, but with an ε₂ of 12 that is too damped to count as a plasmon. The lowest zero that is sharp, or has little loss, is the plasmon at 16.50 eV.", "Up to 8 eV, the mean ε₂ of the transitions between bands has a local peak of 36 at 1.1 eV. For light polarised across c, the ε₂ of the transitions between bands is already over 1 at 0.3 eV, the lowest energy that is looked at, so no onset is given. A clear window, in which it stays under 1 just above the plasmon, is looked for only where the plasmon lies under 5 eV.", "At 633 nm, by axis, ε is −3.7 + 17i across c and 3.5 + 9.1i along c. Depending on the polarisation, it reflects 55% across c and 35% along c, a contrast of 20 points.", "The absorption of a small sphere of it in water has no strong, clear peak between 0.5 and 5 eV, but rises to 47 μm² per μm³ by 5 eV. The sphere's plasmon needs ε₁ near −3.5 and a small ε₂.", "From 3.07 eV to 4.13 eV, ε₁ is negative for one polarisation and positive for another, and that is the widest of several such stretches. But to count as hyperbolic it has to be larger in size than ε₂ in both, and no such range is 0.05 eV wide. Within that stretch it comes nearest at 3.68 eV, where ε is −1.6 + 11i across c and 6.8 + 11i along c."]}, "run_times": {"this_property": ["r²SCAN single point with independent-particle optics (7 atoms, 512 k-points, 112 bands, k·p interpolation between the k-points): 66 s on 4 vCPUs (AMD EPYC)."]}}